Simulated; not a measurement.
{"formula": "Mg2GeO4", "space_group": "Fddd", "property": "relaxed structure and formation energy", "method": {"name": "r²SCAN", "program": "dft", "known_error": "On oxides and halides in our tests, it missed measured formation enthalpies by 0.07 eV per atom and volumes by 1% on average. Its competing phases and elements may have used any of our builds. Put on one zero, their energies agreed within 0.13 meV per atom in nine of ten, but about one magnetic run in fifty ended in another state."}, "notes": ["A learned potential took the relaxation's first steps, and DFT finished it. No distortion of lower symmetry was looked for, except any that an order of spins or orbitals brings, so the crystal may be unstable against one.", "The hull is built from a list of measured and predicted phases of these elements, in the same method. Most of those were relaxed by a learned potential and then loosely by DFT, which in a few left the potential's cell as it was.", "The formation energy is relative to hcp Mg, diamond Ge and O₂ molecules.", "The gap in r²SCAN is typically 20 to 30% too narrow, by our tests."], "structure": {"origin_choice": 2, "cell": {"a": 5.995, "b": 9.602, "c": 10.804}, "sites": [["Mg", "16f", 0.125, 0.4314, 0.125], ["Ge", "8a", 0.125, 0.125, 0.125], ["O", "32h", 0.0343, 0.2529, 0.4572]], "relaxed_in": "r²SCAN", "before_relaxation": {"source": "a calculated one from the Alexandria database", "space_group": "Fddd", "origin_choice": 2, "cell": {"a": 6.079, "b": 9.725, "c": 10.905}, "sites": [["Mg", "16f", 0.125, 0.4305, 0.125], ["Ge", "8a", 0.125, 0.125, 0.125], ["O", "32h", 0.0337, 0.2528, 0.4575]]}}, "values": {"formation_energy_eV_per_atom": -2.44, "energy_above_hull_meV_per_atom": 127, "cohesive_energy_eV_per_atom": 5.11, "band_gap_eV": 3.95, "gap_is_direct": false, "least_direct_gap_eV": 3.99, "density_g_per_cm3": 3.96, "volume_Å3_per_atom": 11.11, "magnetic_order": "none", "dimensions_of_bonding": 3, "is_polar": false, "nearest_neighbours_Å": {"Ge–O": 1.75, "Mg–O": 2.0}, "neighbours": {"Mg": "6 O (2 at 2.00, 2 at 2.20 and 2 at 2.33 Å) [distorted MgO₆ trigonal prism]", "Ge": "4 O at 1.75 Å [GeO₄ tetrahedron, angles 96 to 119°]", "O": "1 Ge at 1.75 Å and 3 Mg (1 at 2.00, 1 at 2.20 and 1 at 2.33 Å)"}, "shortest_distances_of_other_pairs_Å": {"Mg–Ge": 2.94, "Mg–Mg": 3.19, "Ge–Ge": 3.91}, "lowest_mixture_of_other_formulas": [{"formula": "Mg14Ge5O24", "space_group": "Pbam", "share_of_atoms": 0.682, "formation_energy_eV_per_atom": -2.642, "structure_is_from": "the Materials Project"}, {"formula": "MgGeO3", "space_group": "C2/c", "share_of_atoms": 0.318, "formation_energy_eV_per_atom": -2.351, "structure_is_from": "the Materials Project"}], "energy_above_that_mixture_meV_per_atom": 110}, "measured": ["Measured on Mg2GeO4 (olivine, Pnma): density 4.018 g/cm³ (298 K).", "Measured on Mg2GeO4 (olivine, Pnma): density 4.029 g/cm³ (single crystal, 298 K).", "Measured on Mg2GeO4 (orthorhombic, Pnma): density 4.02 g/cm³.", "Measured on Mg2GeO4 (spinel, Fd-3m): optical gap 5.1 eV (film, spectroscopic ellipsometry).", "Measured on Mg2GeO4 (Fd-3m): volume 10.01 Å³/atom (diffraction)."], "notes_on_the_results": {"notes": ["Through its 6 O, Mg shares edges with 4 Mg and 1 Ge, and corners with 4 Mg (Mg–O–Mg 138°) and 4 Ge. Through its 4 O, Ge shares edges with 2 Mg, and corners with 8 Mg.", "The crystal lies 127 meV per atom above another structure of this formula, a measured one (COD 9010486) in space group Fd-3m. That structure has a formation energy of −2.568 eV per atom and 10.0 Å³ per atom, and is listed with 14 atoms in its primitive cell. On its own mesh of k-points, that structure's gap is 4.1 eV in r²SCAN.", "No moments survive from a start with parallel spins.", "The band gap is indirect, from a point near k = (0, 0, 0.43) to Γ. At their nearest, the two edges' k-points lie 0.25 Å⁻¹ apart. The least direct gap lies at Γ. Here k is in the reciprocal axes of the conventional cell."]}, "run_times": {"relaxation_and_ground_state": ["The learned potential PET-MAD, first guess at the structure, which DFT may not use (14 atoms): 11 s on 4 vCPUs (AMD EPYC).", "r²SCAN single point, 2 runs (14 atoms): 12 s (4×4×4 k-mesh, spin-polarised) and 13 s (240 k-points) on 4 vCPUs (AMD EPYC).", "r²SCAN relaxation (14 atoms, 4×4×4 k-mesh, 6 steps): 10 s on 4 vCPUs (AMD EPYC).", "r²SCAN single point with band energies, 2 runs (14 atoms, 4×4×4 k-mesh): 6 s (bands at 11 k-points) and 14 s (bands at 72 k-points) on 4 vCPUs (AMD EPYC).", "Together these used 4.4 vCPU-minutes."]}}